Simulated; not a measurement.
{"formula": "Ba12SrAu6", "space_group": "Im-3", "property": "magnetic ground state among collinear orders", "method": {"name": "r²SCAN", "program": "dft", "known_error": "On metals with no moment on V to Ni or in an f shell in our tests, it told rightly whether a magnet has a net moment or is an antiferromagnet in 4 of 7, gave moments to 7 of 18 that have no magnetic order, and made weak magnets' moments several times too large. Its competing phases and elements may have used any of our builds. Put on one zero, their energies agreed within 0.13 meV per atom in nine of ten, but about one magnetic run in fifty ended in another state."}, "notes": ["The moments are spins alone, and a site's is that within a sphere whose radius is about 0.4 of its atom's shortest bond.", "The values with spin–orbit coupling rest on a further run, with no atom moved and the spins started along c. All the others leave it out.", "r²SCAN can give a metal moments that are too large, or that the real one lacks, and can choose the wrong order."], "caution": "Some of these results are doubtful; see the notes after them.", "structure": {"cell": {"a": 12.12}, "sites": [["Ba", "24g", 0, 0.1775, 0.3225], ["Sr", "2a", 0, 0, 0], ["Au", "12e", 0.1222, 0, 0.5]], "relaxed_in": "r²SCAN", "starting_structure": "a calculated one from the Alexandria database"}, "values": {"magnetic_order": "ferromagnetic", "kind_of_order_is_decided_in_this_method": false, "net_moment_μB_per_formula_unit": 0.71, "magnetisation_T": 0.009, "site_moments_μB": {"Sr": 0.06}, "spin_polarisation_at_fermi_level_percent": -5, "with_spin_orbit": {"net_spin_moment_μB_per_formula_unit": 0.63}, "without_it_on_the_same_k_points": {"net_spin_moment_μB_per_formula_unit": 0.51}, "list_of_orders": [{"order": "parallel spins", "energy_meV_per_magnetic_atom": 0}, {"order": "no moments", "energy_meV_per_magnetic_atom": 135}]}, "ground_state": {"method": "r²SCAN", "program": "dft", "energy_above_hull_meV_per_atom": 32}, "notes_on_the_results": {"notes": ["A rougher run with slight opposed spins ended close enough in energy to parallel spins that those may not be the lowest, so the kind of order isn't decided.", "By their coarse meshes of k-points, the list's energies can be several meV off.", "The polarisation is averaged over about 0.1 eV, and is negative since it favours the minority spin.", "This is the lowest state found from seven collinear starts. The list's distances and energies, per Sr, are from rougher runs with fewer k-points, on the structure relaxed from parallel spins. With the two compared states relaxed and with the full k-points, the best other state lies 143 meV per Sr higher. Most of the moment lies outside the spheres of the atoms that count as magnetic, so these energies aren't couplings between those atoms' spins. One rougher run, whose opposed spins are slight within the atomic spheres, ended 34 meV per Sr above parallel spins, and isn't counted among the other states. So parallel spins may lead by less or not at all.", "Its states at the Fermi level have no value with spin–orbit coupling, since the ground state and the further runs with it and without it don't all have the same net moment, which may or may not be the coupling's doing."]}}